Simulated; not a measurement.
{"formula": "Cs2Tl3Sb", "space_group": "C2/c", "property": "Mössbauer parameters", "of": {"nucleus": "121Sb"}, "method": {"name": "r²SCAN", "program": "dft", "known_error": "In our tests its isomer shifts missed 16 measured ones by 0.5 mm/s on average, and its quadrupole couplings missed 83 measured ones of various elements, three of them Sb's, by 10% in the median."}, "notes": ["The parameters are for atoms at rest. Velocities are for the γ ray of 37.13 keV. The coupling is eQVzz, for the ground level's tabulated quadrupole moment Q of −543 mb (Stone, IAEA, INDC(NDS)-0833, 2021).", "The isomer shift is against InSb, from the density at the nucleus by a straight line that is fitted to the measured shifts of 16 sites. In our tests that line put InSb itself at +0.47 mm/s, and not at zero. How well it ranks similar crystals hasn't been tested.", "Spin–orbit coupling is left out, which can move the gradients at and beside Tl and Sb. In our tests it moved some heavy elements' by next to nothing, and Bi's in Bi₂Se₃ by over half.", "Where the asymmetry is near 1, the signs and Vzz's axis say little."], "structure": {"cell": {"a": 15.021, "b": 8.112, "c": 9.068, "beta": 107.53}, "sites": [["Cs", "8f", 0.1565, 0.0049, 0.0786], ["Tl", "4e", 0, 0.3071, 0.25], ["Tl", "8f", 0.1198, 0.4965, 0.5594], ["Sb", "4e", 0, 0.6864, 0.25]], "relaxed_in": "r²SCAN", "starting_structure": "a calculated one from the Alexandria database"}, "values": {"sites": {"Sb": {"isomer_shift_mm_per_s": -0.82, "quadrupole_coupling_mm_per_s": 7.06, "Vzz_1e21_V_per_m2": -16.1, "asymmetry": 0.82, "Vzz_axis": "at 90° to its shortest bond (to Tl)"}}}, "ground_state": {"method": "r²SCAN", "program": "dft", "energy_above_hull_meV_per_atom": 24, "magnetic_order": "none"}, "notes_on_the_results": {"notes": ["By Löwdin's projections, Sb's valence shell holds 1.62 s and 3.43 p electrons, of which the p orbital along the axis of Vzz holds 1.28 electrons, and the two across it 1.08 each on average. These counts move charge from anions to cations, so they compare only between sites with like neighbours, and to about 0.03 electron. In our tests an imbalance of under 0.2 electron followed the gradient poorly. In a few test crystals an s electron was worth about −19 mm/s of shift, and a p electron +1."]}, "run_times": {"this_property": ["r²SCAN single point with electric field gradients, 2 runs (12 atoms): 21 s (180 k-points) and 41 s (384 k-points) on 16 vCPUs (Intel Xeon).", "r²SCAN single point (12 atoms, 180 k-points): 30 s on 16 vCPUs (Intel Xeon).", "Together these used 25 vCPU-minutes."]}}